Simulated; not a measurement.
{"material": "amorphous B₂Hf₂O₇ on InP", "family": "amorphous insulators on silicon, germanium and other cubic channels", "design": {"channel": "InP", "host": "Hf", "guest": "B", "share": 0.5, "nitrogen": 0}, "what": "one periodic stack of amorphous B₂Hf₂O₇ and InP(001), with two interfaces", "formula": "Hf28In48B28O110P40", "method": "A stack is periodic, with two abrupt interfaces on InP(001), and has no native oxide, interlayer, hydrogen or fixed charge. Both of the channel's faces end in In. The insulator has just enough extra anions to take the electrons of the faces' cut bonds. The insulator was melted and quenched between the faces by the learned potential PET-MAD, with every mass set to 25 u, under restraints that keep the channel whole, its back bonds free of anions, the anions apart and the film unpolarised. Then r²SCAN relaxed it for up to about eight steps at one k-point, with the channel's inner planes held, and lined up the two sides by the potentials at their atoms. The insulator's edges are medians over 6 cells of the glass alone, which PET-MAD quenched and r²SCAN relaxed. They are from PBE0 with 1/ε∞ of exact exchange, in one snapshot of PET-MAD's zero-point and 300 K vibrations. The channel's edges are HSE06's at r²SCAN's lattice, with the valence edge raised as spin–orbit coupling raises r²SCAN's. The code is our DFT code, but for the channel's lattice and spin–orbit shift and the glass's ε∞, which are VASP's.", "check_against_measurements": {"summary": "This method failed its check, against internal photoemission from one group on 12 channels and photoemission from seven groups on silicon. Between channels, a change in the insulator's conduction edge over the channel's valence edge was 0.68 eV off (root mean square), where 0.5 was allowed and predicting no change gives 0.70. A change of insulator was 0.69 eV off for electrons, against 0.64, and 0.87 for holes, against 0.92. Without silica, both were about twice as far off as predicting no change. Against internal photoemission, the conduction edges of insulators other than silica lay 0.5 eV too low on silicon, on average, and 0.5 eV too high on germanium. Barriers for holes were 0.7 eV too high on average, and Al₂O₃'s and HfO₂'s on silicon 0.9 to 2.3 eV too high. Nine of the alloy channels weren't compared, SiGe among them. The channel's gap, which the barrier for electrons subtracts, is unchecked, as are the density, the permittivity and the bonds.", "properties": {}}, "caveats": ["The potential feels no long-range field, and it sets where the ions near the interface end up, and so the interface's dipole. Melting eight pairs again in r²SCAN moved their mean barriers by up to 0.7 eV, and the standard errors leave that out.", "A stack has a gap if r²SCAN gives it over 0.3 eV at its one k-point. The others are averaged in, and the mean is unsound if they are the majority.", "By our own rule, a cell is partly crystallised if its cations' strongest Bragg peak is over half a perfect crystal's. Glassy ones have 0.15 to 0.4 of it, and some lie between.", "The hybrid's gaps of these glasses can miss those of real films by about 2 eV either way. Silica's is 9.9 eV against a measured 8.9 (Afanas'ev and Stesmans, 2000)."], "this_stack": {"electron_barrier_ev": 3.304, "hole_barrier_ev": 2.688, "r2scan_gap_at_one_k_point_ev": 1.826}, "mean_of_all_stacks": {"electron_barrier_ev": 3.438, "hole_barrier_ev": 2.556, "percent_with_a_gap": 90.0}, "partly_crystallised": false, "strongest_bragg_peak_of_the_cations": 0.133, "mean_atom_of_the_channel_faces": {"bonds_to_insulator_anions": 2.5, "bonds_to_insulator_cations": 0.125, "bonds_along_the_face": 0.0, "share_with_under_four_bonds": 0.0}, "largest_force_left_ev_angstrom": 0.162, "quench_ps": 13.8, "structure_from_learned_potential": {"lattice_angstrom": [[11.81, 0.0, 0.0], [0.0, 11.81, 0.0], [0.0, 0.0, 34.099]], "sites_fractional": [["In", 0.9853, 0.9947, 0.4206], ["In", 0.2366, 0.2155, 0.4328], ["In", 0.9861, 0.4699, 0.433], ["In", 0.2599, 0.7868, 0.4449], ["In", 0.5109, 0.986, 0.4251], ["In", 0.7391, 0.2414, 0.4451], ["In", 0.5306, 0.53, 0.4401], ["In", 0.7613, 0.742, 0.4216], ["P", 0.1377, 0.3735, 0.3926], ["P", 0.3774, 0.1176, 0.3894], ["P", 0.1318, 0.8719, 0.3889], ["P", 0.3755, 0.6358, 0.3988], ["P", 0.6249, 0.3767, 0.3964], ["P", 0.8547, 0.1346, 0.3891], ["P", 0.6324, 0.8672, 0.3825], ["P", 0.8864, 0.6071, 0.3863], ["In", 0.9994, 0.2513, 0.3487], ["In", 0.2474, 0.9974, 0.3449], ["In", 0.0041, 0.7487, 0.3463], ["In", 0.2573, 0.5079, 0.3499], ["In", 0.5034, 0.2561, 0.3485], ["In", 0.7524, 0.004, 0.3438], ["In", 0.4912, 0.7425, 0.3466], ["In", 0.7447, 0.4911, 0.3467], ["P", 0.125, 0.125, 0.303], ["P", 0.375, 0.375, 0.303], ["P", 0.125, 0.625, 0.303], ["P", 0.375, 0.875, 0.303], ["P", 0.625, 0.125, 0.303], ["P", 0.875, 0.375, 0.303], ["P", 0.625, 0.625, 0.303], ["P", 0.875, 0.875, 0.303], ["In", 0.0, 0.0, 0.2598], ["In", 0.25, 0.25, 0.2598], ["In", 0.0, 0.5, 0.2598], ["In", 0.25, 0.75, 0.2598], ["In", 0.5, 0.0, 0.2598], ["In", 0.75, 0.25, 0.2598], ["In", 0.5, 0.5, 0.2598], ["In", 0.75, 0.75, 0.2598], ["P", 0.125, 0.375, 0.2165], ["P", 0.375, 0.125, 0.2165], ["P", 0.125, 0.875, 0.2165], ["P", 0.375, 0.625, 0.2165], ["P", 0.625, 0.375, 0.2165], ["P", 0.875, 0.125, 0.2165], ["P", 0.625, 0.875, 0.2165], ["P", 0.875, 0.625, 0.2165], ["In", 0.0, 0.25, 0.1732], ["In", 0.25, 0.0, 0.1732], ["In", 0.0, 0.75, 0.1732], ["In", 0.25, 0.5, 0.1732], ["In", 0.5, 0.25, 0.1732], ["In", 0.75, 0.0, 0.1732], ["In", 0.5, 0.75, 0.1732], ["In", 0.75, 0.5, 0.1732], ["P", 0.125, 0.125, 0.1299], ["P", 0.375, 0.375, 0.1299], ["P", 0.125, 0.625, 0.1299], ["P", 0.375, 0.875, 0.1299], ["P", 0.625, 0.125, 0.1299], ["P", 0.875, 0.375, 0.1299], ["P", 0.625, 0.625, 0.1299], ["P", 0.875, 0.875, 0.1299], ["In", 0.994, 0.0069, 0.0862], ["In", 0.241, 0.2616, 0.0872], ["In", 0.9941, 0.5062, 0.0854], ["In", 0.2483, 0.7535, 0.0883], ["In", 0.4998, 0.0002, 0.0874], ["In", 0.7471, 0.2524, 0.0861], ["In", 0.4955, 0.5059, 0.0842], ["In", 0.7514, 0.7465, 0.0869], ["P", 0.1213, 0.3863, 0.0413], ["P", 0.3689, 0.1335, 0.0475], ["P", 0.1315, 0.887, 0.0468], ["P", 0.3759, 0.644, 0.0428], ["P", 0.6295, 0.3817, 0.0401], ["P", 0.864, 0.1245, 0.0419], ["P", 0.626, 0.8717, 0.0477], ["P", 0.8738, 0.6318, 0.0377], ["In", 0.9924, 0.253, 0.0015], ["In", 0.2588, 0.0104, 0.0008], ["In", 0.002, 0.7763, 0.0021], ["In", 0.2175, 0.5523, 0.005], ["In", 0.5167, 0.2296, 0.0067], ["In", 0.7557, 0.9752, 0.9982], ["In", 0.498, 0.7794, 0.9942], ["In", 0.7767, 0.4779, 0.9936], ["B", 0.8908, 0.3969, 0.6014], ["O", 0.6841, 0.9052, 0.494], ["Hf", 0.2059, 0.7626, 0.9228], ["O", 0.62, 0.3544, 0.7953], ["O", 0.4543, 0.8346, 0.4574], ["O", 0.3329, 0.8842, 0.814], ["O", 0.6584, 0.5272, 0.6436], ["O", 0.6923, 0.5229, 0.9353], ["B", 0.8894, 0.476, 0.6717], ["Hf", 0.5321, 0.861, 0.5071], ["O", 0.3292, 0.4053, 0.5628], ["B", 0.9817, 0.7283, 0.9057], ["Hf", 0.9195, 0.7453, 0.6685], ["Hf", 0.9593, 0.4673, 0.7992], ["B", 0.5255, 0.1405, 0.4889], ["O", 0.2627, 0.9324, 0.6784], ["O", 0.6171, 0.9049, 0.9615], ["B", 0.2131, 0.5734, 0.6292], ["B", 0.0607, 0.5265, 0.5861], ["Hf", 0.5706, 0.6541, 0.7325], ["O", 0.2025, 0.6683, 0.6512], ["O", 0.8725, 0.354, 0.4573], ["Hf", 0.7795, 0.5618, 0.884], ["O", 0.7338, 0.4336, 0.8488], ["O", 0.1283, 0.0294, 0.5436], ["O", 0.4802, 0.7864, 0.7492], ["O", 0.2355, 0.9121, 0.7487], ["O", 0.0719, 0.658, 0.8901], ["B", 0.7187, 0.3926, 0.8119], ["O", 0.9418, 0.5266, 0.8601], ["O", 0.3417, 0.6516, 0.8201], ["O", 0.8861, 0.3997, 0.6405], ["B", 0.7277, 0.7603, 0.6114], ["B", 0.7543, 0.6102, 0.4926], ["O", 0.2688, 0.0772, 0.5847], ["Hf", 0.5137, 0.6413, 0.8465], ["O", 0.8453, 0.4415, 0.7066], ["O", 0.2909, 0.4539, 0.9589], ["O", 0.8867, 0.6172, 0.7862], ["O", 0.0104, 0.7787, 0.6191], ["O", 0.6679, 0.3006, 0.6764], ["B", 0.3962, 0.6399, 0.9229], ["O", 0.4562, 0.4734, 0.8435], ["Hf", 0.8943, 0.0791, 0.7384], ["O", 0.3698, 0.7223, 0.9496], ["Hf", 0.48, 0.381, 0.5381], ["O", 0.2973, 0.4286, 0.791], ["Hf", 0.8516, 0.8858, 0.5], ["Hf", 0.0607, 0.1324, 0.5], ["Hf", 0.9266, 0.9132, 0.59], ["O", 0.9779, 0.211, 0.7606], ["O", 0.8788, 0.6885, 0.9107], ["O", 0.7403, 0.0029, 0.7433], ["B", 0.6135, 0.6308, 0.6459], ["Hf", 0.2879, 0.0473, 0.7945], ["Hf", 0.0486, 0.0016, 0.9396], ["O", 0.9927, 0.9592, 0.7621], ["O", 0.4369, 0.3552, 0.6634], ["Hf", 0.5783, 0.3805, 0.6378], ["O", 0.911, 0.1033, 0.6823], ["Hf", 0.3362, 0.7452, 0.7721], ["Hf", 0.3415, 0.2572, 0.6951], ["Hf", 0.4788, 0.4478, 0.7804], ["O", 0.0624, 0.8377, 0.6894], ["O", 0.4629, 0.799, 0.8599], ["O", 0.7352, 0.6738, 0.7417], ["O", 0.1202, 0.5064, 0.6191], ["O", 0.4002, 0.894, 0.5469], ["O", 0.2478, 0.9343, 0.4794], ["O", 0.9213, 0.7364, 0.7319], ["Hf", 0.0698, 0.8214, 0.7447], ["B", 0.4834, 0.1728, 0.7604], ["Hf", 0.1532, 0.2032, 0.8582], ["O", 0.0948, 0.9837, 0.6104], ["O", 0.4988, 0.2325, 0.5097], ["O", 0.8903, 0.365, 0.9726], ["Hf", 0.7994, 0.1609, 0.5604], ["O", 0.0768, 0.153, 0.4417], ["Hf", 0.2862, 0.488, 0.8481], ["B", 0.3731, 0.4778, 0.5907], ["B", 0.5367, 0.7197, 0.5781], ["O", 0.2727, 0.8399, 0.8784], ["O", 0.6232, 0.6966, 0.6061], ["O", 0.469, 0.0384, 0.4978], ["O", 0.0339, 0.3016, 0.8207], ["O", 0.1391, 0.7008, 0.4764], ["O", 0.3869, 0.58, 0.7442], ["O", 0.1316, 0.6771, 0.9727], ["O", 0.4314, 0.9557, 0.9795], ["O", 0.9631, 0.4604, 0.577], ["O", 0.0655, 0.4705, 0.7574], ["O", 0.9337, 0.5812, 0.6672], ["B", 0.2662, 0.9806, 0.7141], ["O", 0.8396, 0.6921, 0.4968], ["B", 0.5545, 0.1645, 0.587], ["O", 0.5948, 0.1306, 0.4566], ["O", 0.8541, 0.0089, 0.5442], ["O", 0.181, 0.6853, 0.7529], ["O", 0.5604, 0.5986, 0.793], ["O", 0.2396, 0.1735, 0.495], ["O", 0.1205, 0.5419, 0.835], ["O", 0.5922, 0.093, 0.9794], ["B", 0.0499, 0.2253, 0.79], ["O", 0.4559, 0.1117, 0.5983], ["O", 0.8763, 0.8572, 0.442], ["O", 0.7557, 0.2457, 0.51], ["O", 0.3189, 0.5402, 0.618], ["O", 0.0923, 0.6062, 0.5603], ["B", 0.5969, 0.5883, 0.9448], ["O", 0.9585, 0.0124, 0.4814], ["O", 0.5847, 0.4737, 0.7312], ["O", 0.7752, 0.8244, 0.5843], ["O", 0.4914, 0.4869, 0.5886], ["O", 0.5944, 0.6361, 0.9798], ["O", 0.258, 0.8381, 0.5908], ["O", 0.2363, 0.3771, 0.7074], ["O", 0.8795, 0.0884, 0.6118], ["O", 0.0993, 0.1135, 0.9803], ["O", 0.2327, 0.3448, 0.8729], ["Hf", 0.2232, 0.5037, 0.7443], ["O", 0.8192, 0.3315, 0.579], ["B", 0.3623, 0.8247, 0.5772], ["O", 0.8789, 0.9274, 0.65], ["O", 0.7484, 0.1957, 0.7456], ["O", 0.1944, 0.9188, 0.9519], ["Hf", 0.7143, 0.3609, 0.728], ["B", 0.0466, 0.5746, 0.8627], ["Hf", 0.8727, 0.3858, 0.5164], ["O", 0.8098, 0.3916, 0.7856], ["O", 0.3102, 0.6085, 0.8983], ["O", 0.4355, 0.7483, 0.5941], ["O", 0.4296, 0.1293, 0.792], ["O", 0.2945, 0.0894, 0.7257], ["O", 0.9713, 0.2402, 0.53], ["O", 0.9189, 0.9275, 0.9741], ["B", 0.6796, 0.0998, 0.7437], ["O", 0.4475, 0.2763, 0.7449], ["O", 0.9894, 0.5045, 0.4936], ["O", 0.9717, 0.8208, 0.538], ["O", 0.7551, 0.5123, 0.5132], ["O", 0.0331, 0.8291, 0.9153], ["B", 0.8873, 0.0443, 0.6496], ["O", 0.3119, 0.1655, 0.6459], ["O", 0.6459, 0.1056, 0.5755], ["B", 0.1589, 0.0313, 0.5827], ["O", 0.1449, 0.1575, 0.7967], ["B", 0.5414, 0.9895, 0.9714], ["O", 0.5621, 0.7253, 0.5401], ["B", 0.3586, 0.8413, 0.8519], ["Hf", 0.1704, 0.8317, 0.6409], ["Hf", 0.3015, 0.0286, 0.5192], ["O", 0.5647, 0.1098, 0.7419], ["B", 0.3468, 0.1227, 0.6124], ["O", 0.427, 0.2906, 0.9565], ["B", 0.3576, 0.3714, 0.9567], ["O", 0.5056, 0.5951, 0.9172], ["O", 0.0591, 0.1123, 0.8964], ["Hf", 0.022, 0.6675, 0.5129], ["O", 0.5603, 0.2825, 0.5871], ["O", 0.7622, 0.7365, 0.648], ["B", 0.8431, 0.6719, 0.7544], ["O", 0.2701, 0.0904, 0.8501], ["O", 0.6736, 0.634, 0.4629], ["O", 0.553, 0.6762, 0.6743], ["O", 0.6733, 0.6644, 0.8636], ["O", 0.4838, 0.4772, 0.4937]]}, "structure_after_r2scan": {"lattice_angstrom": [[11.81, 0.0, 0.0], [0.0, 11.81, 0.0], [0.0, 0.0, 34.099]], "sites_fractional": [["In", 0.9858, 0.9933, 0.4203], ["In", 0.2359, 0.2163, 0.4326], ["In", 0.9864, 0.4685, 0.4326], ["In", 0.2598, 0.7833, 0.4433], ["In", 0.5075, 0.9895, 0.4241], ["In", 0.7409, 0.2414, 0.4448], ["In", 0.5338, 0.5251, 0.4392], ["In", 0.7593, 0.7417, 0.4214], ["P", 0.1379, 0.3734, 0.3922], ["P", 0.3764, 0.1205, 0.3883], ["P", 0.1329, 0.8714, 0.3887], ["P", 0.3768, 0.6302, 0.3983], ["P", 0.6286, 0.3749, 0.3953], ["P", 0.8557, 0.1336, 0.3893], ["P", 0.6309, 0.8684, 0.3828], ["P", 0.887, 0.6076, 0.3864], ["In", 0.9993, 0.2506, 0.3489], ["In", 0.2478, 0.9977, 0.3448], ["In", 0.0043, 0.7489, 0.3464], ["In", 0.2583, 0.5071, 0.3495], ["In", 0.5049, 0.2569, 0.3481], ["In", 0.7523, 0.0036, 0.344], ["In", 0.4909, 0.7417, 0.347], ["In", 0.746, 0.4923, 0.3465], ["P", 0.125, 0.125, 0.303], ["P", 0.375, 0.375, 0.303], ["P", 0.125, 0.625, 0.303], ["P", 0.375, 0.875, 0.303], ["P", 0.625, 0.125, 0.303], ["P", 0.875, 0.375, 0.303], ["P", 0.625, 0.625, 0.303], ["P", 0.875, 0.875, 0.303], ["In", 0.0, 0.0, 0.2598], ["In", 0.25, 0.25, 0.2598], ["In", 0.0, 0.5, 0.2598], ["In", 0.25, 0.75, 0.2598], ["In", 0.5, 0.0, 0.2598], ["In", 0.75, 0.25, 0.2598], ["In", 0.5, 0.5, 0.2598], ["In", 0.75, 0.75, 0.2598], ["P", 0.125, 0.375, 0.2165], ["P", 0.375, 0.125, 0.2165], ["P", 0.125, 0.875, 0.2165], ["P", 0.375, 0.625, 0.2165], ["P", 0.625, 0.375, 0.2165], ["P", 0.875, 0.125, 0.2165], ["P", 0.625, 0.875, 0.2165], ["P", 0.875, 0.625, 0.2165], ["In", 0.0, 0.25, 0.1732], ["In", 0.25, 0.0, 0.1732], ["In", 0.0, 0.75, 0.1732], ["In", 0.25, 0.5, 0.1732], ["In", 0.5, 0.25, 0.1732], ["In", 0.75, 0.0, 0.1732], ["In", 0.5, 0.75, 0.1732], ["In", 0.75, 0.5, 0.1732], ["P", 0.125, 0.125, 0.1299], ["P", 0.375, 0.375, 0.1299], ["P", 0.125, 0.625, 0.1299], ["P", 0.375, 0.875, 0.1299], ["P", 0.625, 0.125, 0.1299], ["P", 0.875, 0.375, 0.1299], ["P", 0.625, 0.625, 0.1299], ["P", 0.875, 0.875, 0.1299], ["In", 0.9952, 0.0052, 0.0857], ["In", 0.243, 0.2594, 0.0872], ["In", 0.9951, 0.5045, 0.0854], ["In", 0.2491, 0.752, 0.0877], ["In", 0.5003, 0.9991, 0.0872], ["In", 0.7489, 0.2502, 0.0858], ["In", 0.4964, 0.5045, 0.0842], ["In", 0.7527, 0.7449, 0.0868], ["P", 0.1199, 0.3811, 0.0412], ["P", 0.3676, 0.1295, 0.0464], ["P", 0.1304, 0.8834, 0.0453], ["P", 0.3749, 0.6398, 0.0419], ["P", 0.6287, 0.3776, 0.0396], ["P", 0.8625, 0.12, 0.0409], ["P", 0.6235, 0.8668, 0.0473], ["P", 0.8725, 0.6272, 0.037], ["In", 0.9914, 0.249, 0.0006], ["In", 0.2565, 0.0059, 0.9993], ["In", 0.9999, 0.7706, 0.0009], ["In", 0.2157, 0.5454, 0.0048], ["In", 0.5173, 0.2236, 0.0059], ["In", 0.7506, 0.9699, 0.9976], ["In", 0.4957, 0.7725, 0.9933], ["In", 0.7763, 0.4712, 0.9936], ["B", 0.8991, 0.3902, 0.6018], ["O", 0.6813, 0.8855, 0.4936], ["Hf", 0.2041, 0.7557, 0.9226], ["O", 0.6226, 0.3459, 0.7941], ["O", 0.4464, 0.8283, 0.4512], ["O", 0.3333, 0.8747, 0.8131], ["O", 0.6823, 0.5187, 0.6416], ["O", 0.689, 0.5118, 0.9354], ["B", 0.8912, 0.4688, 0.6712], ["Hf", 0.5245, 0.8447, 0.5012], ["O", 0.3369, 0.4007, 0.5599], ["B", 0.9794, 0.7164, 0.9066], ["Hf", 0.9208, 0.7417, 0.6643], ["Hf", 0.9632, 0.4596, 0.7981], ["B", 0.5273, 0.131, 0.4884], ["O", 0.2688, 0.9226, 0.6788], ["O", 0.6124, 0.8976, 0.9602], ["B", 0.2211, 0.5668, 0.6275], ["B", 0.0672, 0.5204, 0.5852], ["Hf", 0.5737, 0.6465, 0.7333], ["O", 0.2104, 0.6591, 0.6509], ["O", 0.8746, 0.3514, 0.4575], ["Hf", 0.7792, 0.5478, 0.8848], ["O", 0.7337, 0.4211, 0.8488], ["O", 0.1319, 0.028, 0.5448], ["O", 0.4777, 0.7777, 0.7472], ["O", 0.2322, 0.9038, 0.7479], ["O", 0.0701, 0.6511, 0.8888], ["B", 0.7206, 0.3841, 0.8115], ["O", 0.94, 0.5205, 0.8584], ["O", 0.3423, 0.6394, 0.8188], ["O", 0.8992, 0.3895, 0.641], ["B", 0.735, 0.7363, 0.598], ["B", 0.7585, 0.6046, 0.4917], ["O", 0.278, 0.0703, 0.5847], ["Hf", 0.5146, 0.6297, 0.847], ["O", 0.8469, 0.4356, 0.7061], ["O", 0.2861, 0.4441, 0.9584], ["O", 0.9007, 0.6125, 0.783], ["O", 0.0194, 0.7705, 0.6172], ["O", 0.6698, 0.2961, 0.6759], ["B", 0.3939, 0.6283, 0.9218], ["O", 0.4561, 0.4626, 0.8426], ["Hf", 0.893, 0.0686, 0.7382], ["O", 0.3671, 0.7112, 0.9482], ["Hf", 0.4896, 0.3677, 0.5379], ["O", 0.2996, 0.4185, 0.7897], ["Hf", 0.8519, 0.8778, 0.4998], ["Hf", 0.0638, 0.1253, 0.4997], ["Hf", 0.9408, 0.9072, 0.5868], ["O", 0.9767, 0.2021, 0.7592], ["O", 0.8783, 0.6727, 0.9126], ["O", 0.7425, 0.9935, 0.7486], ["B", 0.6691, 0.6267, 0.6521], ["Hf", 0.2834, 0.0383, 0.7947], ["Hf", 0.0434, 0.9944, 0.9395], ["O", 0.9929, 0.9485, 0.76], ["O", 0.4424, 0.3526, 0.6634], ["Hf", 0.5837, 0.3806, 0.6375], ["O", 0.9052, 0.0841, 0.6816], ["Hf", 0.3362, 0.7357, 0.7714], ["Hf", 0.3503, 0.25, 0.6945], ["Hf", 0.4804, 0.439, 0.78], ["O", 0.0652, 0.8257, 0.6873], ["O", 0.4625, 0.7875, 0.8583], ["O", 0.7372, 0.6668, 0.7441], ["O", 0.1279, 0.4997, 0.618], ["O", 0.412, 0.8921, 0.5455], ["O", 0.2473, 0.9254, 0.4817], ["O", 0.9183, 0.7317, 0.7276], ["Hf", 0.069, 0.8099, 0.7428], ["B", 0.4821, 0.1657, 0.7637], ["Hf", 0.1473, 0.1921, 0.8579], ["O", 0.1065, 0.9736, 0.6108], ["O", 0.4984, 0.2103, 0.5145], ["O", 0.8915, 0.3628, 0.9708], ["Hf", 0.8079, 0.1559, 0.5597], ["O", 0.0781, 0.1496, 0.4415], ["Hf", 0.2863, 0.4758, 0.847], ["B", 0.3806, 0.473, 0.5879], ["B", 0.545, 0.7013, 0.5665], ["O", 0.2718, 0.8268, 0.8771], ["O", 0.6486, 0.677, 0.5817], ["O", 0.4676, 0.0271, 0.4903], ["O", 0.0304, 0.2922, 0.8199], ["O", 0.1396, 0.6902, 0.473], ["O", 0.3902, 0.57, 0.7432], ["O", 0.1303, 0.6697, 0.972], ["O", 0.4278, 0.949, 0.9788], ["O", 0.9684, 0.4555, 0.5769], ["O", 0.071, 0.4567, 0.7568], ["O", 0.9279, 0.5771, 0.6652], ["B", 0.2694, 0.9717, 0.7144], ["O", 0.8446, 0.6859, 0.4957], ["B", 0.564, 0.1561, 0.5882], ["O", 0.5972, 0.1336, 0.4563], ["O", 0.8576, 0.0027, 0.5427], ["O", 0.1822, 0.6761, 0.751], ["O", 0.5612, 0.5897, 0.7933], ["O", 0.2435, 0.1667, 0.4938], ["O", 0.1204, 0.5316, 0.8347], ["O", 0.5904, 0.0852, 0.9788], ["B", 0.0468, 0.2156, 0.7893], ["O", 0.4663, 0.1001, 0.5983], ["O", 0.8739, 0.8571, 0.4415], ["O", 0.7567, 0.2441, 0.5106], ["O", 0.3264, 0.5388, 0.6143], ["O", 0.0979, 0.5999, 0.5591], ["B", 0.5944, 0.5786, 0.9445], ["O", 0.9623, 0.0054, 0.4811], ["O", 0.5878, 0.4672, 0.7305], ["O", 0.7988, 0.8107, 0.5788], ["O", 0.4994, 0.4787, 0.587], ["O", 0.5916, 0.6286, 0.979], ["O", 0.2821, 0.832, 0.5936], ["O", 0.2431, 0.3677, 0.7063], ["O", 0.8911, 0.0772, 0.6106], ["O", 0.097, 0.1079, 0.9788], ["O", 0.2312, 0.3321, 0.8712], ["Hf", 0.2268, 0.4942, 0.7429], ["O", 0.8266, 0.325, 0.5797], ["B", 0.3841, 0.8217, 0.5773], ["O", 0.875, 0.9122, 0.6465], ["O", 0.7461, 0.1867, 0.7445], ["O", 0.1918, 0.9122, 0.95], ["Hf", 0.7159, 0.3533, 0.7278], ["B", 0.0452, 0.5671, 0.8618], ["Hf", 0.8762, 0.3826, 0.5168], ["O", 0.8116, 0.3869, 0.7851], ["O", 0.3103, 0.5947, 0.8968], ["O", 0.4636, 0.7464, 0.5906], ["O", 0.4167, 0.1335, 0.7942], ["O", 0.2996, 0.0795, 0.726], ["O", 0.9729, 0.2328, 0.5291], ["O", 0.9139, 0.9234, 0.9737], ["B", 0.6798, 0.0897, 0.7482], ["O", 0.4567, 0.2663, 0.7438], ["O", 0.9928, 0.4981, 0.4936], ["O", 0.9842, 0.8179, 0.5348], ["O", 0.7587, 0.508, 0.513], ["O", 0.0278, 0.818, 0.9165], ["B", 0.8874, 0.0296, 0.6477], ["O", 0.3246, 0.1552, 0.6461], ["O", 0.6574, 0.1001, 0.577], ["B", 0.1681, 0.026, 0.5833], ["O", 0.1407, 0.1467, 0.7962], ["B", 0.5379, 0.9822, 0.9705], ["O", 0.5273, 0.6961, 0.527], ["B", 0.3578, 0.8298, 0.8507], ["Hf", 0.1812, 0.8231, 0.6405], ["Hf", 0.307, 0.0242, 0.5187], ["O", 0.5652, 0.0938, 0.7513], ["B", 0.3581, 0.1122, 0.6124], ["O", 0.4312, 0.289, 0.9555], ["B", 0.3573, 0.3656, 0.9561], ["O", 0.504, 0.5841, 0.9165], ["O", 0.0507, 0.1029, 0.8956], ["Hf", 0.0275, 0.6614, 0.5116], ["O", 0.5663, 0.2741, 0.589], ["O", 0.7557, 0.7083, 0.6376], ["B", 0.8478, 0.6663, 0.7527], ["O", 0.2609, 0.0756, 0.8503], ["O", 0.6791, 0.6262, 0.4615], ["O", 0.59, 0.669, 0.6756], ["O", 0.6752, 0.6504, 0.8639], ["O", 0.495, 0.4494, 0.4904]]}, "definitions": "The barrier for holes is the channel's valence edge less the insulator's, and that for electrons is the insulator's conduction edge less the channel's. By our own rule, the glass's valence edge passes over one filled level for every 20 anions, which in oxides usually puts it 0.2 to 0.7 eV under the highest, and with nitrogen can put it further. Its conduction edge passes over up to as many empty levels that are spread over fewer than ten atoms.", "run_times": ["r²SCAN and HSE06 on the channel's crystal in our DFT code (8 atoms): 28 s on 16 vCPUs (AMD EPYC).", "melt, quench and vibrations of the glass with PET-MAD, 6 runs (110 atoms): 899 to 1,088 s each on 4 vCPUs (Intel Xeon).", "r²SCAN relaxation of the glass in our DFT code, 6 runs (110 atoms): 247 to 1,365 s each on 16 vCPUs (AMD EPYC, Intel Xeon).", "levels of the glass in our DFT code, once with HSE06 and twice with dielectric-dependent PBE0, 6 runs (110 atoms): 320 to 625 s each on 16 vCPUs (AMD EPYC, Intel Xeon).", "melt and quench of the insulator on the channel with PET-MAD, 10 runs (254 atoms): 606 to 1,537 s each on 16 vCPUs (AMD EPYC, Intel Xeon).", "r²SCAN relaxation of the stack in our DFT code, 10 runs (254 atoms): 384 to 1,019 s each on 16 vCPUs (Intel Xeon)."]}